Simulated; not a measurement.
{"material": "amorphous SiO₂/largely crystalline HfO₂ with an oxide layer of 50% Ga and 50% Gd", "family": "dipole layers between amorphous silica and largely crystalline hafnia", "design": {"dopant": "Ga", "codopant": "Gd", "share": 50}, "added_cations_1e14_per_cm2": {"Ga": 3.63, "Gd": 3.63}, "method": "Learned potentials made this structure. NEP89 quenched the two films, and PET-MAD relaxed them, and then, with every mass set to 25 u, melted the middle of the stack at 5000 K, held it at 3200 K for 4.5 ps, cooled it to 1400 K in 9 ps and then to 100 K, and relaxed it. r²SCAN in VASP at 420 eV (PAW, Γ point, dipole correction) then relaxed it for up to 12 steps, towards 0.12 eV/Å. Atoms tagged 0 stayed where the potentials put them, and those tagged 2 moved as one body. A threshold shift is the vacuum step of a blank, which is the same stack with a layer of HfO₂, less this stack's. The learned potential is poor for open 4f shells, so it melted Y in place of Gd, and only the DFT relaxation tells the two apart. There Gd is trivalent, with its 4f electrons held in the core, so their levels are left out of the gap. Our DFT code has no PAW file of Eu, Gd or Yb with 4f in the core, so VASP calculated these cells. The undoped ones are our DFT code's.", "check_against_measurements": "This method missed its check: for six elements, differences between mean shifts were 0.32 V off, where 0.25 was allowed and predicting no change gives 0.44. That supports a large change's direction, and not its size. The other quantities are unchecked. No measured shift was compared for Ga. Measured with Gd alone, in other stacks: about −0.35 V from a cap of unknown dose, though +0.11 V without the gate's silicon overlayer (Caraveo-Frescas et al., Applied Physics Letters, 2012).", "limits": "There is no silicon channel, gate metal or fixed charge, and the layer was put at the interface by hand. The potentials have no explicit long-range electrostatics. PET-MAD's energies favour large dipoles more than r²SCAN's do, so it probably exaggerates differences between layers. The slab's free faces can set its gap. The melt's height is fixed by an assumed volume for each oxide, which the added thickness mostly repeats.", "note": "This is one small glass. Its step scatters from glass to glass by 0.6 to 1.2 V, depending on the layer, so only the mean of many is a prediction. A state's shares are of its weight inside VASP's PAW spheres, and another division would give other shares.", "zero_of_the_shifts": "The blank only adds HfO₂ to HfO₂, which should shift nothing, yet its vacuum step lies 0.26 ± 0.05 V from that of the stack with no layer, for an unknown cause. So the zero of these shifts is unsure by about that much, and those from the blank were mostly more negative than the measured ones. This layer's mean shift is negative from the blank and positive from the stack with no layer, so the calculation doesn't show which way it moves a threshold.", "threshold_shift_of_all_cells_V": {"mean": -0.247, "standard_error": 0.072, "cells": 127, "mean_from_the_stack_with_no_layer": 0.017}, "r2SCAN": {"vacuum_step_hafnia_less_silica_eV": -0.954, "slab_gap_eV": 3.595, "highest_filled_state_shares": {"O": 0.91, "Si": 0.0, "Hf": 0.08, "Gd": 0.0, "Ga": 0.0}, "lowest_empty_state_shares": {"O": 0.36, "Si": 0.02, "Hf": 0.14, "Gd": 0.16, "Ga": 0.32}, "threshold_shift_V": -0.336, "largest_force_left_eV_per_angstrom": 0.309, "dopants": {"Ga": {"effective_coordination_number": 3.88, "oxygen_bond_angstrom": 1.881, "share_of_its_oxygens_on_Si": 0.36, "share_of_its_oxygens_on_Hf": 0.43}, "Gd": {"effective_coordination_number": 5.71, "oxygen_bond_angstrom": 2.306, "share_of_its_oxygens_on_Si": 0.57, "share_of_its_oxygens_on_Hf": 0.43}}, "Si_O_Si_bridges": 42, "oxygens_on_one_Si": 12, "O_O_bonds": 0}, "structure_from_the_learned_potentials": {"cell_angstrom": [10.5, 10.5, 29.0], "elements": "O Si O Si O O O Si Si Si Si O O O O O O O Si O O O O O O O O Si Si O O O Si Si Si Si O O O O O Si O Si Si O O Si O O O Si Si Si O O Si O O O O O O O O O O Si Si O O Si O O O Hf Hf O O O O Hf Hf O O Hf O O O Hf Hf O Hf O O O O O O Hf Hf Hf O Hf Hf O O O O O O O O O Hf Hf Hf O O O O Hf Hf O O O Hf O O Hf O Hf Hf O Hf O O O O Hf O O O O O O Gd Ga O O Ga O O O Gd O Gd Gd Ga O O O O Ga", "tags": "00011100100010000111001100100010110000110000111000011111110011111011111012211122112222122111112111222211121111111112222122222211112121212212222211111111111111111111", "positions_angstrom": [[5.39, 8.342, 6.093], [2.246, 3.444, 6.177], [2.34, 6.485, 8.161], [2.51, 5.406, 12.261], [8.554, 2.755, 10.605], [8.897, 9.865, 13.374], [1.194, 2.421, 5.459], [0.856, 8.887, 6.675], [7.967, 4.263, 10.294], [4.861, 2.137, 6.791], [2.404, 6.354, 6.532], [0.125, 1.775, 7.784], [9.623, 8.99, 10.76], [1.341, 10.381, 6.238], [5.27, 7.155, 8.408], [6.27, 3.005, 6.803], [5.158, 4.375, 8.652], [4.52, 3.096, 10.942], [1.226, 1.663, 11.74], [3.63, 8.655, 12.776], [3.773, 2.955, 5.884], [7.704, 4.504, 8.687], [8.547, 2.226, 13.945], [2.672, 3.822, 12.395], [3.962, 6.274, 6.163], [1.108, 8.76, 8.273], [2.437, 8.089, 10.394], [6.443, 4.4, 7.656], [5.823, 9.786, 6.706], [7.312, 9.922, 6.118], [7.766, 0.134, 10.674], [1.628, 7.661, 5.937], [0.778, 1.665, 16.03], [9.842, 3.146, 13.74], [0.986, 2.712, 8.764], [5.941, 8.342, 9.264], [6.418, 5.698, 6.664], [5.719, 9.681, 8.335], [0.551, 0.172, 12.003], [2.354, 6.003, 13.783], [4.353, 1.982, 8.342], [0.433, 1.247, 6.281], [5.031, 0.62, 6.233], [8.786, 10.09, 6.67], [9.998, 9.449, 12.292], [5.119, 8.369, 10.655], [3.725, 6.237, 11.591], [1.553, 7.498, 9.174], [9.752, 8.802, 6.407], [9.444, 0.815, 5.819], [1.853, 4.984, 5.842], [5.714, 3.377, 12.049], [0.048, 5.294, 10.3], [3.744, 7.854, 11.35], [0.181, 2.723, 12.38], [2.493, 1.32, 12.751], [7.363, 1.679, 10.728], [6.435, 2.126, 9.51], [0.121, 3.906, 9.411], [8.699, 10.322, 8.286], [7.53, 8.245, 9.503], [9.04, 5.322, 10.849], [6.667, 4.457, 11.28], [0.214, 6.656, 9.458], [1.496, 1.91, 10.14], [2.088, 3.343, 7.776], [1.07, 5.597, 11.532], [8.488, 9.542, 9.726], [5.02, 2.936, 9.423], [5.203, 3.76, 13.522], [6.54, 1.949, 12.116], [5.295, 6.881, 6.807], [3.357, 1.998, 18.163], [7.722, 0.512, 23.537], [7.394, 9.262, 21.723], [5.01, 5.882, 19.425], [7.315, 0.596, 17.96], [8.859, 7.415, 19.686], [10.163, 0.517, 23.486], [4.865, 9.269, 21.527], [6.079, 2.344, 17.881], [2.052, 3.837, 18.269], [1.032, 4.012, 22.012], [2.471, 4.011, 23.539], [4.912, 7.517, 23.485], [8.868, 5.762, 23.112], [8.929, 4.015, 19.622], [7.722, 4.012, 23.541], [2.145, 2.262, 21.724], [9.942, 2.07, 19.404], [9.301, 9.369, 16.132], [0.244, 8.95, 17.596], [7.536, 3.981, 18.12], [5.724, 0.534, 19.829], [2.472, 0.511, 23.538], [8.592, 2.233, 17.796], [8.258, 9.223, 17.833], [0.618, 0.483, 19.886], [7.394, 2.264, 21.725], [3.616, 5.762, 23.113], [3.617, 9.261, 23.112], [6.282, 4.014, 22.013], [6.093, 5.651, 17.842], [9.917, 5.833, 19.31], [9.728, 9.179, 19.438], [2.144, 9.262, 21.724], [3.677, 4.279, 19.306], [5.984, 7.644, 19.892], [1.204, 5.656, 18.032], [0.95, 3.695, 19.838], [5.189, 7.192, 15.011], [6.178, 4.026, 19.871], [7.104, 4.285, 15.942], [8.766, 5.569, 17.603], [4.839, 2.457, 19.431], [1.031, 0.512, 22.013], [8.868, 2.263, 23.114], [10.163, 4.018, 23.482], [10.117, 2.27, 21.528], [9.033, 7.565, 15.372], [7.723, 7.512, 23.538], [1.032, 7.513, 22.01], [8.867, 9.262, 23.113], [2.472, 7.511, 23.536], [10.116, 9.272, 21.527], [10.116, 5.771, 21.527], [4.76, 9.168, 19.306], [2.333, 1.341, 15.696], [8.572, 0.481, 19.598], [1.928, 7.825, 17.99], [2.144, 5.761, 21.724], [3.994, 0.547, 16.724], [6.282, 7.512, 22.012], [3.074, 9.61, 18.182], [6.281, 0.512, 22.012], [0.892, 7.623, 19.798], [7.395, 5.762, 21.726], [10.163, 7.518, 23.483], [3.684, 7.275, 18.884], [3.617, 2.262, 23.114], [4.867, 2.268, 21.53], [4.912, 4.016, 23.485], [4.913, 0.514, 23.484], [4.866, 5.771, 21.529], [4.842, 1.924, 15.478], [0.16, 0.261, 15.513], [3.089, 2.906, 14.212], [3.54, 6.321, 15.263], [0.458, 8.393, 13.125], [9.693, 4.744, 13.858], [5.548, 3.607, 15.44], [6.179, 10.092, 13.689], [2.107, 7.254, 16.018], [3.848, 4.545, 15.8], [7.252, 6.449, 16.197], [0.515, 2.858, 14.941], [0.231, 6.525, 14.353], [2.042, 9.947, 13.841], [7.644, 0.595, 14.041], [3.694, 9.701, 15.242], [0.691, 2.32, 17.525], [5.555, 9.955, 17.566], [7.841, 0.272, 15.92], [5.009, 8.888, 14.201]]}, "structure_after_r2SCAN": {"cell_angstrom": [10.5, 10.5, 29.0], "elements": "O Si O Si O O O Si Si Si Si O O O O O O O Si O O O O O O O O Si Si O O O Si Si Si Si O O O O O Si O Si Si O O Si O O O Si Si Si O O Si O O O O O O O O O O Si Si O O Si O O O Hf Hf O O O O Hf Hf O O Hf O O O Hf Hf O Hf O O O O O O Hf Hf Hf O Hf Hf O O O O O O O O O Hf Hf Hf O O O O Hf Hf O O O Hf O O Hf O Hf Hf O Hf O O O O Hf O O O O O O Gd Ga O O Ga O O O Gd O Gd Gd Ga O O O O Ga", "tags": "00011100100010000111001100100010110000110000111000011111110011111011111012211122112222122111112111222211121111111112222122222211112121212212222211111111111111111111", "positions_angstrom": [[5.39, 8.342, 6.093], [2.246, 3.444, 6.177], [2.34, 6.485, 8.161], [2.526, 5.137, 12.062], [8.56, 2.771, 10.581], [8.955, 9.706, 13.322], [1.194, 2.421, 5.459], [0.856, 8.887, 6.675], [7.972, 4.273, 10.29], [4.861, 2.137, 6.791], [2.404, 6.354, 6.532], [0.125, 1.775, 7.784], [9.679, 8.965, 10.67], [1.341, 10.381, 6.238], [5.27, 7.155, 8.408], [6.27, 3.005, 6.803], [5.158, 4.375, 8.652], [4.605, 3.075, 10.929], [1.282, 1.699, 11.651], [3.632, 8.396, 12.737], [3.773, 2.955, 5.884], [7.704, 4.504, 8.687], [8.61, 2.059, 13.743], [2.544, 3.584, 11.936], [3.962, 6.274, 6.163], [1.108, 8.76, 8.273], [2.45, 8.07, 10.375], [6.443, 4.4, 7.656], [5.823, 9.786, 6.706], [7.312, 9.922, 6.118], [7.821, 0.144, 10.689], [1.628, 7.661, 5.937], [0.836, 1.598, 15.763], [9.815, 3.083, 13.59], [0.986, 2.712, 8.764], [5.941, 8.342, 9.264], [6.418, 5.698, 6.664], [5.719, 9.681, 8.335], [0.517, 0.218, 11.935], [2.545, 5.396, 13.69], [4.353, 1.982, 8.342], [0.433, 1.247, 6.281], [5.031, 0.62, 6.233], [8.786, 10.09, 6.67], [10.072, 9.423, 12.194], [5.123, 8.287, 10.65], [3.683, 6.074, 11.405], [1.553, 7.498, 9.174], [9.752, 8.802, 6.407], [9.444, 0.815, 5.819], [1.853, 4.984, 5.842], [5.749, 3.381, 12.063], [0.038, 5.282, 10.31], [3.751, 7.707, 11.282], [0.169, 2.74, 12.228], [2.547, 1.233, 12.61], [7.393, 1.668, 10.715], [6.458, 2.091, 9.482], [0.121, 3.906, 9.411], [8.699, 10.322, 8.286], [7.528, 8.251, 9.499], [9.027, 5.35, 10.832], [6.705, 4.469, 11.303], [0.236, 6.64, 9.48], [1.511, 1.838, 10.038], [2.088, 3.343, 7.776], [1.014, 5.588, 11.608], [8.503, 9.537, 9.712], [5.052, 2.917, 9.414], [5.164, 3.815, 13.477], [6.567, 1.936, 12.11], [5.295, 6.881, 6.807], [3.482, 1.927, 17.825], [7.929, 0.441, 23.064], [7.601, 9.191, 21.251], [5.254, 5.802, 18.925], [7.44, 0.48, 17.65], [9.114, 7.294, 19.197], [10.37, 0.446, 23.013], [5.072, 9.197, 21.054], [6.143, 2.311, 17.378], [2.292, 3.802, 17.833], [1.238, 3.941, 21.54], [2.678, 3.94, 23.066], [5.119, 7.446, 23.013], [9.075, 5.691, 22.64], [9.117, 3.924, 19.205], [7.929, 3.941, 23.068], [2.352, 2.191, 21.252], [10.117, 1.979, 19.0], [9.331, 9.275, 15.712], [0.39, 8.8, 17.111], [7.751, 3.879, 17.706], [5.96, 0.488, 19.374], [2.679, 0.44, 23.066], [8.71, 2.091, 17.433], [8.424, 9.183, 17.482], [0.822, 0.412, 19.428], [7.601, 2.192, 21.252], [3.823, 5.69, 22.641], [3.824, 9.19, 22.639], [6.488, 3.942, 21.541], [6.344, 5.528, 17.349], [10.141, 5.689, 18.839], [9.922, 9.085, 18.983], [2.351, 9.191, 21.251], [3.89, 4.219, 18.908], [6.166, 7.546, 19.444], [1.403, 5.604, 17.577], [1.139, 3.727, 19.405], [5.309, 6.934, 14.732], [6.378, 3.94, 19.413], [7.25, 3.916, 15.57], [9.006, 5.369, 17.112], [4.996, 2.416, 19.015], [1.238, 0.441, 21.54], [9.075, 2.192, 22.641], [10.37, 3.946, 23.01], [10.324, 2.198, 21.056], [9.174, 7.435, 15.014], [7.93, 7.441, 23.065], [1.239, 7.441, 21.538], [9.074, 9.191, 22.64], [2.679, 7.44, 23.064], [10.323, 9.2, 21.054], [10.322, 5.7, 21.054], [4.911, 9.041, 18.895], [2.372, 1.183, 15.418], [8.779, 0.384, 19.233], [2.082, 7.741, 17.576], [2.351, 5.69, 21.251], [4.052, 0.413, 16.458], [6.488, 7.441, 21.54], [3.185, 9.526, 17.905], [6.488, 0.44, 21.539], [1.132, 7.549, 19.358], [7.601, 5.69, 21.254], [10.37, 7.446, 23.01], [3.942, 7.163, 18.271], [3.824, 2.19, 22.642], [5.074, 2.197, 21.057], [5.119, 3.945, 23.012], [5.12, 0.443, 23.012], [5.072, 5.7, 21.056], [4.83, 1.702, 15.089], [0.144, 0.24, 15.27], [3.095, 2.901, 13.991], [3.686, 6.072, 15.105], [0.571, 8.339, 12.936], [9.569, 4.674, 13.792], [5.573, 3.289, 15.538], [6.211, 9.864, 13.359], [2.236, 7.156, 15.58], [3.84, 4.329, 15.909], [7.489, 6.057, 15.491], [0.58, 2.822, 14.712], [0.396, 6.4, 14.115], [2.116, 9.877, 13.724], [7.595, 0.484, 13.785], [3.799, 9.504, 15.09], [0.834, 2.302, 17.223], [5.657, 9.868, 17.208], [7.807, 0.133, 15.618], [5.081, 8.68, 14.03]]}, "run_times": ["melt and quench of 2 cells with the learned potential PET-MAD, 64 runs (164 atoms): 2,057 to 6,006 s each on 4 vCPUs (AMD EPYC, Intel Xeon).", "r²SCAN relaxation in VASP, 128 runs (164 atoms): 803 to 10,857 s each on 16 vCPUs (AMD EPYC, Intel Xeon).", "HSE06 single point in VASP, 4 runs (164 atoms): 1,574 to 2,315 s each on 16 vCPUs (AMD EPYC, Intel Xeon)."]}